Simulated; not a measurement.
{"formula": "K2SiSe3", "space_group": "C2/m", "property": "orbital make-up of the electronic states", "method": {"name": "r²SCAN+rVV10, with Löwdin's projections of the states", "program": "our DFT code", "known_error": "In our tests on 61 crystals, our DFT code and VASP agreed within 0.05 eV on a centre and 1 point on a share nine times in ten, but another choice of orbitals often changes a share by 10 to 60% of itself, and typically moves a centre by 0.1 eV, or by 0.3 for an early metal's d and 0.7 for a metal's p."}, "notes": ["Our DFT code projects the states on free atoms' orbitals, made orthogonal by Löwdin's method, and our own script averages over energy, so counts and shares are approximate.", "A shell's centre is the mean energy of the middle 80% of its filled states, over all its element's atoms, and its marks are the means around their 10% and 90% points. Its count includes its share of the bonds, so a formally empty shell has one too.", "Energies are from the valence-band top, and states are counted down to −17 eV. A shell may have gaps between its marks, so its centre is a mean and needn't be a level. Weight in a distant band can pull a mark far out, and the centre too.", "The shares of the highest filled and the lowest empty state are means over any states that are degenerate with them. Those within 0.3 eV can differ, since a flatter band nearby can outweigh that state.", "These states are calculated without spin–orbit coupling, which would split Se 4p.", "The remaining notes are on the crystal's structure and ground state.", "The gap in r²SCAN+rVV10 is typically 20 to 30% too narrow, by our tests."], "caution": "Some of these results are doubtful; see the notes after them.", "values": {"filled_shells": {"K 3p": {"electrons_per_atom": 6.0, "centre_eV": -13.21, "lower_mark_eV": -13.4, "upper_mark_eV": -13.0}, "Si 3p": {"electrons_per_atom": 2.3, "centre_eV": null, "lower_mark_eV": null, "upper_mark_eV": -2.4}, "Se 4p": {"electrons_per_atom": 4.8, "centre_eV": -1.68, "lower_mark_eV": -4.8, "upper_mark_eV": -0.3}}, "shares_within_0.3_eV_of_the_valence_band_top_percent": {"Se 4p": 98, "the rest": 2}, "shares_within_0.3_eV_of_the_conduction_band_bottom_percent": {"Se 4p": 32, "Si 3p": 16, "the rest": 52}, "shares_of_the_highest_filled_state_percent": {"Se 4p": 99, "the rest": 1}, "shares_of_the_lowest_empty_state_percent": {"Se 4p": 29, "Si 3p": 16, "the rest": 55}}, "structure": {"cell": {"a": 13.342, "b": 6.889, "c": 9.555, "beta": 124.6}, "sites": [["K", "4i", 0.0866, 0, 0.3713], ["K", "4i", 0.3123, 0, 0.1846], ["Si", "4i", 0.3794, 0, 0.8148], ["Se", "4g", 0, 0.2486, 0], ["Se", "4i", 0.1986, 0, 0.7755], ["Se", "4i", 0.3854, 0, 0.5874]], "relaxed_in": "r²SCAN+rVV10", "starting_structure": "a calculated one, made by putting other elements into a structure from the Materials Project or the Crystallography Open Database and relaxing it with the learned potential PET-OMat"}, "ground_state": {"method": "r²SCAN+rVV10", "program": "our DFT code", "energy_above_hull_meV_per_atom": 0, "magnetic_order": "none"}, "notes_on_the_results": {"notes": ["Part of Si 3p lies far down, among the s bands, which pull its lower mark down to −12.6 eV, and can pull its centre too, which comes out at −5.65 eV, so neither is given as a value.", "The highest energy at which K 3p holds most of the states is −13.08 eV, and the next band begins 0.35 eV above that.", "The rest of the states lies in shells that aren't named, such as most elements' outer s, or in no orbital, as between the atoms. At the conduction-band bottom it is so large that the named shells are a poor description. Most metals' empty p shells aren't projected on, so their neighbours' counts and shares take in part of that weight."]}, "run_times": {"this_property": ["Our DFT code, r²SCAN+rVV10 single point with density of states (12 atoms, 5×5×5 k-mesh, 10×10×10 k-mesh for the density of states): 82 s on 16 vCPUs (Intel Xeon)."]}}